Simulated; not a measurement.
{"formula": "Rb3ScS3", "space_group": "C2/m", "property": "orbital make-up of the electronic states", "method": {"name": "r²SCAN+rVV10, with Löwdin's projections of the states", "program": "our DFT code", "known_error": "In our tests on 61 crystals, our DFT code and VASP agreed within 0.05 eV on a centre and 1 point on a share nine times in ten, but another choice of orbitals often changes a share by 10 to 60% of itself, and typically moves a centre by 0.1 eV, or by 0.3 for an early metal's d and 0.7 for a metal's p."}, "notes": ["Our DFT code projects the states on free atoms' orbitals, made orthogonal by Löwdin's method, and our own script averages over energy, so counts and shares are approximate.", "A shell's centre is the mean energy of the middle 80% of its filled states, over all its element's atoms, and its marks are the means around their 10% and 90% points. Its count includes its share of the bonds, so a formally empty shell has one too.", "Energies are from the valence-band top, and states are counted down to −17 eV. A shell may have gaps between its marks, so its centre is a mean and needn't be a level. Weight in a distant band can pull a mark far out, and the centre too.", "The shares of the highest filled and the lowest empty state are means over any states that are degenerate with them. Those within 0.3 eV can differ, since a flatter band nearby can outweigh that state.", "The rest of the states lies in shells that aren't named, such as most elements' outer s, or in no orbital, as between the atoms. At the lowest empty state it is so large that the named shells are a poor description. Most metals' empty p shells aren't projected on, so their neighbours' counts and shares take in part of that weight.", "The d shell of Sc is wide enough to take in part of the neighbours' states, so its weight in the filled states can be too high.", "These states are calculated without spin–orbit coupling, which would split Rb 4p.", "The remaining notes are on the crystal's structure and ground state.", "The gap in r²SCAN+rVV10 is typically 20 to 30% too narrow, by our tests."], "values": {"filled_shells": {"Rb 4p": {"electrons_per_atom": 6.0, "centre_eV": -10.1, "lower_mark_eV": -10.7, "upper_mark_eV": -9.7}, "Sc 3d": {"electrons_per_atom": 1.7, "centre_eV": null, "lower_mark_eV": null, "upper_mark_eV": -0.5}, "S 3p": {"electrons_per_atom": 5.1, "centre_eV": -0.84, "lower_mark_eV": -1.8, "upper_mark_eV": -0.1}}, "shares_within_0.3_eV_of_the_valence_band_top_percent": {"S 3p": 95, "Sc 3d": 1, "the rest": 4}, "shares_within_0.3_eV_of_the_conduction_band_bottom_percent": {"Sc 3d": 69, "S 3p": 3, "the rest": 28}, "shares_of_the_highest_filled_state_percent": {"S 3p": 96, "Sc 3d": 1, "the rest": 2}, "shares_of_the_lowest_empty_state_percent": {"Sc 3d": 43, "S 3p": 2, "the rest": 55}}, "structure": {"cell": {"a": 8.913, "b": 13.478, "c": 7.936, "beta": 101.42}, "sites": [["Rb", "4g", 0, 0.1787, 0], ["Rb", "4h", 0, 0.2539, 0.5], ["Rb", "4i", 0.3833, 0, 0.1399], ["Sc", "4i", 0.1717, 0, 0.6436], ["S", "4i", 0.0992, 0, 0.3236], ["S", "8j", 0.2006, 0.3549, 0.2268]], "relaxed_in": "r²SCAN+rVV10", "starting_structure": "a calculated one, made by putting other elements into a structure from the Materials Project or the Crystallography Open Database and relaxing it with the learned potential PET-OMat"}, "ground_state": {"method": "r²SCAN+rVV10", "program": "our DFT code", "energy_above_hull_meV_per_atom": 0, "magnetic_order": "none"}, "notes_on_the_results": {"notes": ["Part of Sc 3d lies far down, among the s bands, which pull its lower mark down to −7.4 eV, and can pull its centre too, which comes out at −1.32 eV, so neither is given as a value.", "The highest energy at which Rb 4p holds most of the states is −9.57 eV, and the next band begins 7.30 eV above that."]}, "run_times": {"this_property": ["Our DFT code, r²SCAN+rVV10 single point with density of states (14 atoms, 4×4×4 k-mesh, 448-point k-mesh for the density of states): 40 s on 16 vCPUs (AMD EPYC)."]}}